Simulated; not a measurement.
{"formula": "Fr2Pd3Te4", "space_group": "Fmmm", "property": "relaxed structure and formation energy", "method": {"name": "r²SCAN+rVV10", "program": "dft", "known_error": "On compounds with a large volume per atom in our tests, it missed measured formation enthalpies by 0.06 eV per atom and volumes by 1.7% on average."}, "notes": ["A learned potential took the relaxation's first steps, and DFT finished it. No distortion of lower symmetry was looked for, except any that an order of spins or orbitals brings, so the crystal may be unstable against one.", "The values with spin–orbit coupling rest on a further run, with no atom moved. All the others leave it out.", "The hull is built from a list of measured and predicted phases of these elements, in the same method. Most of those were relaxed by a learned potential and then loosely by DFT, which in a few left the potential's cell as it was.", "A label such as Pd1 counts that element's sites, in the structure's order.", "Our list of phases has no other structure of this formula, so none was compared.", "Nearly all the compounds of Fr from which the hull is built are copies of like elements' compounds, so a missing competing phase is likelier than usual.", "Francium has no stable isotope, so this crystal is radioactive.", "Without spin–orbit coupling, a narrow gap in r²SCAN+rVV10 of a compound of Sb, Te, Hg or Tl can be too wide as well as too narrow."], "structure": {"cell": {"a": 6.916, "b": 11.971, "c": 14.639}, "sites": [["Fr", "8i", 0, 0, 0.3548], ["Pd", "4a", 0, 0, 0], ["Pd", "8e", 0.25, 0.25, 0], ["Te", "16m", 0, 0.167, 0.1175]], "relaxed_in": "r²SCAN+rVV10", "before_relaxation": {"source": "a guess, made by putting other elements into another crystal's structure, with its cell estimated from like compounds, by learned potentials and a fit to DFT's volumes", "space_group": "Fmmm", "cell": {"a": 7.033, "b": 11.991, "c": 15.351}, "sites": [["Fr", "8i", 0, 0, 0.3561], ["Pd", "4a", 0, 0, 0], ["Pd", "8e", 0.25, 0.25, 0], ["Te", "16m", 0, 0.1676, 0.1137]]}}, "values": {"formation_energy_eV_per_atom": -0.729, "energy_above_hull_meV_per_atom": 0, "band_gap_eV": 0.8, "gap_is_direct": false, "least_direct_gap_eV": 1.0, "density_g_per_cm3": 6.99, "volume_Å3_per_atom": 33.67, "magnetic_order": "none", "formation_energy_with_spin_orbit_eV_per_atom": -0.723, "band_gap_with_spin_orbit_eV": 0.78, "least_direct_gap_with_spin_orbit_eV": 0.98, "dimensions_of_bonding": 3, "is_polar": false, "nearest_neighbours_Å": {"Pd–Te": 2.63, "Fr–Te": 4.01}, "neighbours": {"Fr": "8 Te at 4.01 Å", "Pd1": "4 Te at 2.64 Å [PdTe₄ square, angles 81 to 99°]", "Pd2": "4 Te at 2.63 Å [PdTe₄ square, angles 82 to 98°]", "Te": "3 Pd (2 at 2.63 and 1 at 2.64 Å) and 4 Fr at 4.01 Å"}, "shortest_distances_of_other_pairs_Å": {"Pd–Pd": 3.46}, "lowest_mixture_of_other_formulas": [{"formula": "FrPd2Te3", "space_group": "R-3m", "share_of_atoms": 0.444, "formation_energy_eV_per_atom": -0.623, "structure_is_by_analogy": true}, {"formula": "Fr2PdTe2", "space_group": "Immm", "share_of_atoms": 0.37, "formation_energy_eV_per_atom": -0.923, "structure_is_by_analogy": true}, {"formula": "Pd3Te2", "space_group": "R32", "share_of_atoms": 0.185, "formation_energy_eV_per_atom": -0.389, "structure_is_from": "OQMD"}], "energy_above_that_mixture_meV_per_atom": -38}, "notes_on_the_results": {"notes": ["Through its 4 Te, each Pd shares edges with 4 Pd. That count leaves out Fr.", "The formation energy is relative to bcc Fr (a calculated form, as the solid has never been made), fcc Pd (ferromagnetic in r²SCAN+rVV10, unlike the real metal; the moments lower that metal by about 10 meV per Pd atom) and trigonal Te.", "The relaxed crystal is itself among the listed phases, one built by analogy with a form of Cs₂Pd₃Se₄.", "No moments survive from a start with parallel spins.", "The band gap is indirect, from a point near k = (0.67, 0, 0) to a point near k = (0.43, 0.03, 1). The least direct gap lies at a point near k = (0.71, 0.06, 0). Here k is in the reciprocal axes of the conventional cell."]}, "run_times": {"relaxation_and_ground_state": ["The learned potential PET-MAD, first guess at the structure, which DFT may not use (9 atoms): 12 s on 4 vCPUs (AMD EPYC).", "r²SCAN+rVV10 single point, 4 runs (9 atoms): from 52 s (45 k-points) to 1.7 min (32 k-points, spin-polarised) on 4 vCPUs (Intel Xeon), summing to 4.6 min.", "r²SCAN+rVV10 relaxation (9 atoms, 63 k-points, 10 steps): 1.7 min on 16 vCPUs (Intel Xeon).", "r²SCAN+rVV10 single point with band energies, 2 runs (9 atoms, 105 k-points): 9 s (bands at 50 k-points) and 11 s (bands at 89 k-points) on 16 vCPUs (AMD EPYC).", "r²SCAN+rVV10 single point with band energies (9 atoms, 105 k-points, bands at 25 k-points): 52 s on 4 vCPUs (Intel Xeon).", "r²SCAN+rVV10+SOC single point with band energies (9 atoms, 45 k-points, bands at 14 k-points): 33 s on 16 vCPUs (AMD EPYC).", "Together these used 63 vCPU-minutes."]}}